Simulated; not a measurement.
{"film": "amorphous In–Ga–Zn oxide (In:Ga:Zn = 1:1:4)", "defect": "an oxygen vacancy", "method": "Plane-wave PAW DFT in VASP 6.6.1, with the potentials In_d, Ga_d_GW, Zn, O and H, at 450 eV, in a periodic amorphous cell of about 72 metal atoms, made self-consistent at the one k-point (¼, ¼, ¼). Each run begins with a rough one in PBEsol, which in a charged cell gives a BRMIX warning, as it starts from neutral atoms. Every run is a single point at a structure that r²SCAN relaxed in our DFT code, in a cell that a learned potential had quenched. A defect's structure is a minimum from a search about one site. It needn't be the lowest there, nor its charge the stable one. The cell has one defect for about 100 O, and a uniform background cancels any charge. Its O are matched to the perfect film's by the least movement, which also names any vacant site, and a distance from the defect is from the nearest of that site and its H. r²SCAN and LAK are meta-GGAs, and HSE06 is a screened hybrid. A shift is a core electron's binding energy, as XPS sees it, less its element's mean in the perfect cell. An initial-state shift has no hole, and is that of the depth of r²SCAN's 1s level, for the metals too. A shift with the hole comes from the cost in total energy of taking an electron from one atom's O 1s, In 3d, Ga 2p or Zn 2p shell and out of the cell, while the valence electrons relax, without spin, and the atoms and the other core electrons are held. That cost less the 1s level's depth is set against its mean over eight O, or two atoms of that metal, drawn at random from the perfect cell, and the difference is added to the initial-state shift. A defect's cell is aligned with the perfect one on the levels of the half of the atoms that lie furthest from the defect. The atoms described are any hydroxyl's O, the nearest metal to any H on metal and, where electrons are trapped, the nearby metal or pair of metals whose spheres gain most s electrons in r²SCAN. Beside an H, those must also match the metals that hold the electrons in our DFT code. If that leaves no O or no metal, the most changed one is added, which is that within 4 Å whose 1s level the defect moves most, up or down. In, Ga and Zn count as bonded to O within 2.65, 2.35 and 2.5 Å, and to H within 2.45, 2.2 and 2.25, and H to O within 1.3.", "film's_making": "The film is modelled by 6 cubic, periodic and stoichiometric cells of 156 atoms, with no surface and no hydrogen of their own. A learned potential cooled each from a melt, at 10 K/ps from 1,900 to 700 K, at no pressure. 2 more of this film's cells were dropped for beginning to crystallise. r²SCAN relaxed the cells to zero pressure, though a cube keeps a shear stress of about 1 GPa, and aged them: it put a vacancy (neutral, and +2) or a proton at each O, or a hydride beside each metal atom, relaxed, undid that and relaxed again, and kept any form that was over 0.04 eV lower with no O–O or metal–metal bond. A wider search can still find lower ones. A sputtered or ALD film isn't made so, and its structure may differ.", "known_errors": "An initial-state shift can have the wrong sign beside a defect: in our first 450 or so defects, r²SCAN's hole added 0.4 to 1.0 eV at a hydroxyl, and took 0.3 to 1.0 eV from a metal with trapped electrons, 0.2 ± 0.1 from a hydride's metal and 0.1 ± 0.2 from an O beside a vacancy. Beside a charged defect that was alone, with no free carriers, the shifts would be roughly 0.2 eV higher for each positive charge and lower for each negative one, which can be 100% of them, and that isn't added. The few drawn atoms leave the zero of the shifts with a hole unsure by about 0.04 eV, or 8% of a shift of 0.5 eV. In five defects' cells, a cutoff of 600 eV or four k-points moved r²SCAN's shifts by at most 0.01 eV, or 2% of their mean size. Between gases, such shifts were within about 5% of those of PySCF with all electrons, though each metal had only two or three gases. No larger cell was tried, and no second code has repeated a film.", "lab_check": "Against hydroxyls' measured O 1s shifts in eight crystalline hydroxides and oxyhydroxides, r²SCAN's were 14% (0.16 eV) off on average, mostly too small, which passes our bar of 25%. LAK's and HSE06's were 12% off. In amorphous InGaZnO₄, ZnGa₂O₄ and ZnAl₂O₄, seven separations of O 1s from a metal's line, less the same in that metal's own oxide, were 92% (0.23 eV) off in r²SCAN, which misses that bar, though the sources themselves scatter by 0.1 to 0.3 eV. The shifts of metal–metal bonds in GaSe and InSe had the right sign and were 33% too small, but are too few for a test. No shift at a vacancy or a hydride was checked.", "series": "XPS shifts: oxygen vacancies in amorphous In–Ga–Zn oxide (In:Ga:Zn = 1:1:4)", "cell": {"name": "cell 6, site 118", "atoms_with_no_defect": "In12 Ga12 Zn48 O84", "side_Å": 12.51, "film's_density_g/cm³": 5.7}, "charge": "+2", "metals_about_the_vacant_site_in_the_perfect_film": "In2Zn2", "atoms_within_4_Å_of_the_defect_or_described_below,_by_their_numbers_in_this_cell,_xyz_in_Å": "the vacant site: 0.00 0.00 0.00; O 144: -1.13 -0.70 0.89; Zn 46: -0.34 0.56 2.09; Zn 53: -2.16 0.05 -0.54; O 143: 1.88 -0.44 -1.65; Ga 14: -0.70 -2.48 0.84; In 10: 1.62 1.82 -1.45; In 2: 1.94 -2.10 -0.33; O 84: -0.12 -2.90 -0.93; O 128: -1.92 -0.88 -2.27; O 110: 2.73 1.51 0.32; O 115: 1.00 -2.58 1.51; O 81: -1.49 2.06 1.87; O 138: -2.44 1.76 -1.32; O 107: -0.12 3.13 -1.05; Zn 34: -1.57 2.93 0.19; Zn 62: 2.82 0.25 1.83; O 89: 1.22 0.89 3.10; O 86: 0.53 1.46 -3.22; Ga 18: -0.79 -2.26 -2.68; O 88: 3.57 -1.11 0.50; Zn 55: 1.37 -0.28 -3.61; Zn 51: 3.83 0.02 -1.10", "about_this_form": ["A wider search in r²SCAN has since found a lower form at this site and charge."], "atoms": [{"line": "O 1s of atom 84", "is": "the most changed O within 4 Å", "neighbours_(and_how_many_O_each_metal_has)": "Ga at 1.91 Å (4 O), Ga at 1.98 Å (4 O), Zn at 2.03 Å (4 O), In at 2.29 Å (5 O)", "from_the_defect_Å": 3.05, "in_the_perfect_film": "Ga at 1.88 Å (4 O), Zn at 1.95 Å (4 O), In at 2.16 Å (6 O)", "moved_from_there_Å": 0.16, "initial-state_shift_in_r²SCAN_eV": 0.84, "of_which_the_change_from_the_perfect_film_eV": 0.96, "shift_with_the_hole_eV": {"r²SCAN": 0.79, "LAK": 0.82, "HSE06": 0.83}}, {"line": "Zn 2p of atom 46", "is": "the most changed metal within 4 Å", "neighbours": "O at 1.89, 1.90 and 1.91 Å; nearest metal Ga at 3.16 Å", "from_the_defect_Å": 2.19, "in_the_perfect_film": "O at 1.97, 1.98, 1.99 and 2.09 Å; nearest metal Zn at 2.89 Å", "moved_from_there_Å": 0.32, "initial-state_shift_in_r²SCAN_eV": 0.78, "of_which_the_change_from_the_perfect_film_eV": 0.82, "shift_with_the_hole_eV": {"r²SCAN": 0.67, "LAK": 0.67, "HSE06": 0.74}}], "other_atoms_within_4_Å": {"columns": "the atom (and its neighbours), its distance from the defect in Å, its initial-state shift in r²SCAN, and the change in that from the perfect film, in eV", "rows": ["O 144 (GaZn2, was GaZn3) 1.60 0.45 0.52", "Zn 53 (4 O, was 5 O) 2.23 0.04 -0.14", "O 143 (In2Zn2) 2.54 -0.35 0.30", "Ga 14 (4 O) 2.71 0.33 0.39", "In 10 (6 O, was 5 O) 2.84 0.06 0.36", "In 2 (5 O, was 6 O) 2.88 0.18 0.37", "O 128 (In2GaZn) 3.10 0.24 0.23", "O 110 (In2Zn2) 3.14 -0.21 0.01", "O 115 (InGaZn) 3.15 0.03 0.39", "O 81 (GaZn2) 3.16 -0.15 0.08", "O 138 (InZn3, was In2Zn2) 3.28 -0.39 -0.04", "O 107 (In2Zn2) 3.31 -0.17 -0.17", "Zn 34 (4 O) 3.33 0.02 0.09", "Zn 62 (4 O) 3.37 0.46 0.13", "O 89 (In2Zn2) 3.45 0.28 0.16", "O 86 (In2Zn2) 3.58 -0.05 0.13", "Ga 18 (4 O) 3.60 0.16 -0.02", "O 88 (InZn3) 3.77 -0.12 0.20", "Zn 55 (4 O) 3.87 -0.05 0.08", "Zn 51 (5 O) 3.98 -0.13 0.44"]}, "initial-state_shifts_in_r²SCAN_of_the_cell's_83_O": {"mean_change_from_the_perfect_film_of_the_12_within_4_Å_eV": 0.23, "greatest_eV": {"here": 0.85, "at_the_same_sites_in_the_perfect_film": 0.64}, "number_over_+0.8_eV": {"here": 2, "at_the_same_sites_in_the_perfect_film": 0}}, "rough_addition_to_the_shifts_beside_the_defect_if_it_were_alone,_with_no_background_or_free_carriers,_as_a_point_charge_in_the_film's_calculated_static_permittivity_eV": 0.44, "mean_seconds_for_one_hole_on_16_vCPUs,_with_the_last_two_starting_from_r²SCAN's_orbitals": {"the start in PBEsol": 194, "r²SCAN": 382, "LAK": 386, "HSE06": 1968}, "run_times": ["r²SCAN ground state, with core levels and field gradients, in VASP, 2 runs (155 to 156 atoms): 615 to 728 s each on 16 vCPUs (AMD EPYC, Intel Xeon).", "single points with a core hole in r²SCAN, then LAK, then HSE06, in VASP, 2 runs (155 atoms): 2,403 to 3,462 s each on 16 vCPUs (Intel Xeon).", "LAK ground state, with core levels and field gradients, in VASP (155 atoms): 831 s on 16 vCPUs (AMD EPYC).", "HSE06 ground state, with core levels and field gradients, in VASP (155 atoms): 2,605 s on 16 vCPUs (Intel Xeon)."]}